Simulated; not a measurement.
{"formula": "CeIr2", "space_group": "Fd-3m", "property": "magnetic ordering temperature, exchange couplings and magnons", "method": {"name": "r²SCAN linear response, with a classical Monte Carlo", "program": "The DFT code and UppASD 6.0.2"}, "notes": ["The spins are turned slightly, with all the electrons free to relax, and the energy is mapped on E = −Σ J e·e over pairs of unit vectors, so a positive J favours parallel spins.", "The response is on a k-mesh of 729 points, with 72 empty bands and a smearing of 0.1 eV.", "The Curie–Weiss temperature is much rougher than an ordering temperature, and can have the wrong sign where couplings compete.", "The remaining notes are on the crystal's structure and ground state.", "r²SCAN leaves the 4f electron of trivalent Ce at the Fermi level, which can make an insulator a metal. A partly filled 4f shell has several states in r²SCAN, and a calculation can end in one that is up to 0.1 eV per atom above the lowest."], "caution": "Some of these results are doubtful; see the notes after them.", "values": {"curie_temperature_K": null}, "structure": {"origin_choice": 2, "cell": {"a": 7.584}, "sites": [["Ce", "8a", 0.125, 0.125, 0.125], ["Ir", "16d", 0.5, 0.5, 0.5]], "relaxed_in": "r²SCAN", "starting_structure": "a calculated one from the Materials Project"}, "ground_state": {"method": "r²SCAN", "program": "dft", "energy_above_hull_meV_per_atom": 0, "magnetic_order": "ferromagnetic", "kind_of_order_is_decided_in_this_method": false}, "notes_on_the_results": {"notes": ["Because of the f moments of Ce, none of the figures below is given as a value.", "In this calculation it is a metal. Its spins are Ce 0.72 μB, with what they induce around them. Spin–orbit coupling is left out, and the functional describes the f moments of Ce badly, so what follows may be far from the truth.", "The chief couplings in meV, each with the first atom's number of such neighbours: Ce–Ce +9.9 (4 at 3.28 Å), −0.12 (12 at 5.36 Å), +0.47 (12 at 6.29 Å).", "All of one atom's couplings add up to: Ce +44.8 meV. The model fades them out between 7 and 14 Å, and each sum is of the faded ones, though the chief couplings are given whole.", "In the model this order is stable against every small turn, so no spiral, canting or other order lies lower.", "In a classical Monte Carlo (UppASD) it orders at 126 K, against 173 K in mean field. Moments this small change their size as they turn, which the model leaves out, so the temperatures may be wrong by a factor of two or more. The Curie–Weiss temperature is +173 K.", "Magnons, by UppASD's linear spin-wave theory without anisotropy: their band is 254 meV wide, and the stiffness D of ħω = Dq² is 321 meV Å². That is an exchange stiffness A of 1.7 pJ/m. The higher magnons would be broadened by the electrons' spin flips.", "The remaining notes are on the crystal's structure and ground state.", "The magnetic order is undecided, since the lowest states are too close to rank with confidence. DFT often gives a metal weak moments that the real one lacks, so this one's may not be real."]}, "run_times": {"this_property": ["r²SCAN single point (6 atoms, 5×5×5 k-mesh, spin-polarised, light settings): 11 s on 4 vCPUs (AMD EPYC).", "r²SCAN single point with exchange couplings (6 atoms, 9×9×9 k-mesh, spin-polarised): 3.1 min on 16 vCPUs (AMD EPYC).", "UppASD, classical Heisenberg Monte Carlo temperature scan with the model's ground state and spin waves (2 spins and 190 couplings per cell, supercells of some thousands of spins): 19 s on 16 vCPUs (Intel Xeon).", "Together these used 55 vCPU-minutes."]}}